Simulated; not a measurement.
{"formula": "KCoF3", "space_group": "Pm-3m", "property": "a calculation that gave no result", "of": "the optical frequencies, with the atoms that move in each", "method": {"name": "lattice dynamics at Γ, starting from the crystal as relaxed in vdW-DF3-opt2", "program": "VASP 6.6.1", "in_general": "The harmonic frequencies at the zone centre of the primitive cell are calculated in the ground state's own method and magnetic order, for a metal or an insulator. They leave out the longitudinal shift, anharmonicity and the rest of the zone, so they can't show that a crystal is stable. Against 15 or more crystals' measurements, r²SCAN's and HSE06's highest frequency was typically 2 or 3% off, more if soft. Our DFT code gives the force constants, or VASP the forces on displaced atoms, from which our own scripts take them. The scripts impose the crystal's symmetry and the acoustic sum rule, and find the modes."}, "notes": ["Its times may leave out other runs that it had begun."], "structure": {"cell": {"a": 4.053}, "sites": [["K", "1a", 0, 0, 0], ["Co", "1b", 0.5, 0.5, 0.5], ["F", "3c", 0, 0.5, 0.5]], "relaxed_in": "vdW-DF3-opt2", "starting_structure": "a measured one from the Crystallography Open Database"}, "notes_on_the_results": {"notes": ["VASP's forces in the displaced cells contradict one another, since two force constants that have to be equal differ by 6.5 eV/Å²."]}, "run_times": {"this_calculation": ["VASP, vdW-DF3-opt2 forces in one displaced cell for Γ phonons, 4 runs (10 atoms, 7×7×7 k-mesh, spin-polarised): 9.2 to 28 min each on 16 vCPUs (AMD EPYC), summing to 60 min."]}}